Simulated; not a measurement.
{"formula": "BaGd2O4", "space_group": "Pnma", "property": "pair of antisites", "of": {"defect": "Ba and Gd on each other's sites", "charge": 0}, "method": {"name": "r²SCAN supercell, relaxed in a fixed cell", "program": "dft", "known_error": "It wasn't checked against measurement; in seven tests a larger cell changed it by up to 0.34 eV, and may change it by more where the two atoms aren't neighbours or leave their sites."}, "notes": ["Two nearby atoms of unlike elements, from among Ba and Gd, were exchanged in an antiferromagnetic supercell of 84 atoms that repeats every 10.5 Å, and all atoms were relaxed in the fixed cell.", "Only the neutral defect was calculated, though in a crystal with a gap a charged one may cost less.", "An element's sites are numbered in the order in which the structure lists them.", "The remaining notes are on the crystal's structure and ground state.", "The gap in r²SCAN is typically 20 to 30% too narrow, by our tests.", "r²SCAN can choose the wrong magnetic order, or give one to a crystal that really has none."], "structure": {"cell": {"a": 10.499, "b": 3.514, "c": 12.26}, "sites": [["Ba", "4c", 0.2475, 0.25, 0.1484], ["Gd", "4c", 0.0759, 0.25, 0.3887], ["Gd", "4c", 0.0773, 0.25, 0.8898], ["O", "4c", 0.071, 0.25, 0.575], ["O", "4c", 0.2897, 0.25, 0.836], ["O", "4c", 0.3817, 0.25, 0.5187], ["O", "4c", 0.4826, 0.25, 0.2829]], "relaxed_in": "r²SCAN", "starting_structure": "a calculated one from the Materials Project"}, "values": {"energy_to_exchange_two_nearby_atoms_eV": 2.04}, "ground_state": {"method": "r²SCAN", "program": "dft", "energy_above_hull_meV_per_atom": 0, "magnetic_order": "antiferromagnetic"}, "notes_on_the_results": {"notes": ["The cheapest pair is Ba–Gd1 (3.45 Å), whose exchange takes 2.04 eV.", "The mean distance to the atoms that were nearest to each site goes from 2.83 to 2.75 Å with Gd on Ba's site (8 O, which end at 2.26 to 3.58 Å) and from 2.34 to 2.63 Å with Ba on Gd1's site (6 O, which end at 2.55 to 2.71 Å). The distances that shorten by 0.4 Å or more, to under 3.6 Å, are 2 Gd–O from 2.73 to 2.26 Å, 1 Gd–O from 2.91 to 2.33 Å, 1 Gd–O from 3.86 to 3.33 Å and 2 O–O from 3.32 to 2.90 Å.", "The exchanged atoms' moments: Gd +6.9 μB, against +6.8 on its own site. Each is counted in a sphere whose size follows the atom's shortest bond, so part of a change can come from that. The crystal's gap in r²SCAN is 3.64 eV, and the swap leaves no level deep in it, and no free electrons or holes.", "A learned potential (PET-OMat) gave DFT its first guesses, and found no other low minimum by pushing the atoms around this pair, leaving aside any in which it goes back. Also relaxed: Ba–Gd1 (3.48 Å), 0.01 eV higher; Ba–Gd2 (3.87 Å), 0.01 eV higher; Ba–Gd2 (3.90 Å), 0.32 eV higher; Ba–Gd2 (3.64 Å), 0.40 eV higher.", "The remaining notes are on the crystal's structure and ground state.", "An estimate puts this formula's other structure higher. It rests on a stored DFT result in the DFT code's r²SCAN."]}, "run_times": {"this_property": ["The learned potential PET-OMat, relaxations of a supercell with an antisite pair (84 atoms, 5 defect positions): 67 s on 16 vCPUs (AMD EPYC).", "r²SCAN relaxation in a fixed cell, 6 runs (84 atoms, 4 k-points, spin-polarised): from 64 s (5 steps) to 84 s (6 steps) on 16 vCPUs (AMD EPYC), summing to 7.6 min.", "r²SCAN single point, 9 runs (spin-polarised): from 31 s (84 atoms, 4 k-points) to 4.1 min (84 atoms, 3×3×3 k-mesh) on 16 vCPUs (AMD EPYC), summing to 14 min.", "r²SCAN single point (28 atoms, 12 k-points, spin-polarised): 44 s on 4 vCPUs (AMD EPYC).", "Together these used 6.0 vCPU-hours.", "Its runs, timed or not, include those on the perfect crystal."]}}